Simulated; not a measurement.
{"series": "Te on As in AlAs", "what_changes": "the dopant's concentration, and with it the shape of its ordered array", "about": "These values are gathered from the members' own records, and the series may have further members that aren't given here. A pair of members is compared in the methods that have both. The methods disagree on it if two put it in opposite orders, each by more than any stated margin, and it's otherwise too close to tell if one is within that margin. Signs are counted likewise. A percentage is null where the mean size is within the margin. Agreement between methods doesn't show that they're right.", "quantities": [{"quantity": "free electrons for each dopant, with holes negative", "methods_and_checks": ["Plane-wave PAW calculations in VASP 6.6.1 (our patched build) of ordered supercells with the undoped lattice, on r²SCAN's structures (with rVV10 in a layered host), with no spin–orbit coupling. Our own script unfolds their bands onto the host's."], "members": [{"member": "1.56% of the As sites (3.4×10²⁰ cm⁻³)", "HSE06": 1.0, "r²SCAN": 1.0, "TASK": 1.0, "LAK": 1.0}, {"member": "3.12% of the As sites (6.8×10²⁰ cm⁻³)", "HSE06": 1.0, "r²SCAN": 1.0, "TASK": 1.0, "LAK": 1.0}, {"member": "6.25% of the As sites (1.4×10²¹ cm⁻³)", "HSE06": 1.0, "r²SCAN": 1.0, "TASK": 1.0, "LAK": 1.0}], "agreement": {"margin": 0.15, "all methods": {"on_each_member's_sign": {"agree": 3, "disagree": 0}, "on_each_pair's_order": {"agree": 0, "disagree": 0, "too_close_to_tell": 3}}, "r²SCAN against HSE06": {"on_each_member's_sign": {"agree": 3, "disagree": 0}, "on_each_pair's_order": {"agree": 0, "disagree": 0, "too_close_to_tell": 3}, "mean_difference": 0.0, "mean_absolute_difference_as_percent_of_the_mean_size": 0.0, "mean_absolute_difference_in_changes_between_members_as_percent_of_their_mean_size": null}, "TASK against HSE06": {"on_each_member's_sign": {"agree": 3, "disagree": 0}, "on_each_pair's_order": {"agree": 0, "disagree": 0, "too_close_to_tell": 3}, "mean_difference": 0.0, "mean_absolute_difference_as_percent_of_the_mean_size": 0.0, "mean_absolute_difference_in_changes_between_members_as_percent_of_their_mean_size": null}, "LAK against HSE06": {"on_each_member's_sign": {"agree": 3, "disagree": 0}, "on_each_pair's_order": {"agree": 0, "disagree": 0, "too_close_to_tell": 3}, "mean_difference": 0.0, "mean_absolute_difference_as_percent_of_the_mean_size": 0.0, "mean_absolute_difference_in_changes_between_members_as_percent_of_their_mean_size": null}}}, {"quantity": "the change in the gap between the host's band edges, at the undoped lattice, in eV", "methods_and_checks": ["Plane-wave PAW calculations in VASP 6.6.1 (our patched build) of ordered supercells with the undoped lattice, on r²SCAN's structures (with rVV10 in a layered host), with no spin–orbit coupling. Our own script unfolds their bands onto the host's. None of these functionals has the carriers' dynamical screening, which narrows a real doped crystal's gap, and only the hybrid has part of their exchange. The gap's narrowing by carriers missed our check: for Si in β-Ga₂O₃ and Zn in GaAs, HSE06 gave only about 12% of that inferred from measurements, and the meta-GGAs about 5%. For 11 isovalent dopants in tetrahedral hosts and In₂O₃, HSE06's change of gap, with the lattice free, always had the measured sign, and a median error of 0.02 eV, or 18% (15 to 34% in the meta-GGAs). It missed our check on the differences between one host's dopants. The array's shape matters. For 147 dopants in two shapes of cell, scaled to one concentration, r²SCAN's change of gap differed by a median of 0.012 eV (28% of it), and for one in ten by over 0.04 eV, or more than its own size. The edges are the host's own, at Γ and at X, and each is the mean of any states that the dopant splits, at one k-point of the cell. Its own states, a split-off one or another valley may lie further into the gap."], "members": [{"member": "1.56% of the As sites (3.4×10²⁰ cm⁻³)", "HSE06": -0.024, "r²SCAN": -0.007, "TASK": -0.031, "LAK": -0.006}, {"member": "3.12% of the As sites (6.8×10²⁰ cm⁻³)", "HSE06": -0.023, "r²SCAN": -0.001, "TASK": -0.041, "LAK": 0.001}, {"member": "6.25% of the As sites (1.4×10²¹ cm⁻³)", "HSE06": -0.037, "r²SCAN": 0.007, "TASK": -0.063, "LAK": 0.006}], "agreement": {"margin": 0.01, "all methods": {"on_each_member's_sign": {"agree": 0, "disagree": 0, "too_close_to_tell": 3}, "on_each_pair's_order": {"agree": 0, "disagree": 1, "too_close_to_tell": 2}}, "r²SCAN against HSE06": {"on_each_member's_sign": {"agree": 0, "disagree": 0, "too_close_to_tell": 3}, "on_each_pair's_order": {"agree": 0, "disagree": 1, "too_close_to_tell": 2}, "mean_difference": 0.0277, "mean_absolute_difference_as_percent_of_the_mean_size": 98.8, "mean_absolute_difference_in_changes_between_members_as_percent_of_their_mean_size": null}, "TASK against HSE06": {"on_each_member's_sign": {"agree": 3, "disagree": 0}, "on_each_pair's_order": {"agree": 2, "disagree": 0, "too_close_to_tell": 1}, "mean_difference": -0.017, "mean_absolute_difference_as_percent_of_the_mean_size": 60.7, "mean_absolute_difference_in_changes_between_members_as_percent_of_their_mean_size": null}, "LAK against HSE06": {"on_each_member's_sign": {"agree": 0, "disagree": 0, "too_close_to_tell": 3}, "on_each_pair's_order": {"agree": 0, "disagree": 1, "too_close_to_tell": 2}, "mean_difference": 0.0283, "mean_absolute_difference_as_percent_of_the_mean_size": 101.2, "mean_absolute_difference_in_changes_between_members_as_percent_of_their_mean_size": null}}}, {"quantity": "the change in the gap once the lattice is free, in eV", "methods_and_checks": ["Plane-wave PAW calculations in VASP 6.6.1 (our patched build) of ordered supercells with the undoped lattice, on r²SCAN's structures (with rVV10 in a layered host), with no spin–orbit coupling. Our own script unfolds their bands onto the host's. None of these functionals has the carriers' dynamical screening, which narrows a real doped crystal's gap, and only the hybrid has part of their exchange. The gap's narrowing by carriers missed our check: for Si in β-Ga₂O₃ and Zn in GaAs, HSE06 gave only about 12% of that inferred from measurements, and the meta-GGAs about 5%. For 11 isovalent dopants in tetrahedral hosts and In₂O₃, HSE06's change of gap, with the lattice free, always had the measured sign, and a median error of 0.02 eV, or 18% (15 to 34% in the meta-GGAs). It missed our check on the differences between one host's dopants. The array's shape matters. For 147 dopants in two shapes of cell, scaled to one concentration, r²SCAN's change of gap differed by a median of 0.012 eV (28% of it), and for one in ten by over 0.04 eV, or more than its own size. The edges are the host's own, at Γ and at X, and each is the mean of any states that the dopant splits, at one k-point of the cell. Its own states, a split-off one or another valley may lie further into the gap. To that is added the undoped host's change of gap, in r²SCAN, under the strain that would free the doped cell."], "members": [{"member": "1.56% of the As sites (3.4×10²⁰ cm⁻³)", "HSE06": -0.02, "r²SCAN": -0.003, "TASK": -0.026, "LAK": -0.002}, {"member": "3.12% of the As sites (6.8×10²⁰ cm⁻³)", "HSE06": -0.014, "r²SCAN": 0.008, "TASK": -0.032, "LAK": 0.01}, {"member": "6.25% of the As sites (1.4×10²¹ cm⁻³)", "HSE06": -0.018, "r²SCAN": 0.026, "TASK": -0.044, "LAK": 0.025}], "agreement": {"margin": 0.01, "all methods": {"on_each_member's_sign": {"agree": 0, "disagree": 1, "too_close_to_tell": 2}, "on_each_pair's_order": {"agree": 0, "disagree": 2, "too_close_to_tell": 1}}, "r²SCAN against HSE06": {"on_each_member's_sign": {"agree": 0, "disagree": 1, "too_close_to_tell": 2}, "on_each_pair's_order": {"agree": 0, "disagree": 0, "too_close_to_tell": 3}, "mean_difference": 0.0277, "mean_absolute_difference_as_percent_of_the_mean_size": 159.6, "mean_absolute_difference_in_changes_between_members_as_percent_of_their_mean_size": null}, "TASK against HSE06": {"on_each_member's_sign": {"agree": 3, "disagree": 0}, "on_each_pair's_order": {"agree": 0, "disagree": 0, "too_close_to_tell": 3}, "mean_difference": -0.0167, "mean_absolute_difference_as_percent_of_the_mean_size": 96.2, "mean_absolute_difference_in_changes_between_members_as_percent_of_their_mean_size": null}, "LAK against HSE06": {"on_each_member's_sign": {"agree": 0, "disagree": 1, "too_close_to_tell": 2}, "on_each_pair's_order": {"agree": 0, "disagree": 0, "too_close_to_tell": 3}, "mean_difference": 0.0283, "mean_absolute_difference_as_percent_of_the_mean_size": 163.5, "mean_absolute_difference_in_changes_between_members_as_percent_of_their_mean_size": null}}}, {"quantity": "the Fermi level's depth into the conduction band, in eV", "methods_and_checks": ["Plane-wave PAW calculations in VASP 6.6.1 (our patched build) of ordered supercells with the undoped lattice, on r²SCAN's structures (with rVV10 in a layered host), with no spin–orbit coupling. Our own script unfolds their bands onto the host's. The rise of the absorption edge, or of the Fermi level over the valence edge, missed our check: for 10 donors in oxides and GaN, HSE06's was always above the measured one, by a median of 0.24 eV, or 82%, and the meta-GGAs' by 0.23 to 0.29 eV. It had the right order in 39 of the 41 pairs of one lab's samples that differ by over 0.05 eV. Between two shapes of cell, for 120 donors and acceptors in r²SCAN, the dopant's effect on the Fermi level differed by a median of 0.006 eV (2% of its depth), and for one in ten by over 0.04 eV (9%). Its effect on the mass differed by under 4% of the mass for nine in ten."], "members": [{"member": "1.56% of the As sites (3.4×10²⁰ cm⁻³)", "HSE06": 0.221, "r²SCAN": 0.212, "TASK": 0.223, "LAK": 0.191}, {"member": "3.12% of the As sites (6.8×10²⁰ cm⁻³)", "HSE06": 0.323, "r²SCAN": 0.314, "TASK": 0.33, "LAK": 0.285}, {"member": "6.25% of the As sites (1.4×10²¹ cm⁻³)", "HSE06": 0.488, "r²SCAN": 0.469, "TASK": 0.506, "LAK": 0.424}], "agreement": {"margin": 0.03, "all methods": {"on_each_member's_sign": {"agree": 3, "disagree": 0}, "on_each_pair's_order": {"agree": 3, "disagree": 0}}, "r²SCAN against HSE06": {"on_each_member's_sign": {"agree": 3, "disagree": 0}, "on_each_pair's_order": {"agree": 3, "disagree": 0}, "mean_difference": -0.0123, "mean_absolute_difference_as_percent_of_the_mean_size": 3.6, "mean_absolute_difference_in_changes_between_members_as_percent_of_their_mean_size": 3.7}, "TASK against HSE06": {"on_each_member's_sign": {"agree": 3, "disagree": 0}, "on_each_pair's_order": {"agree": 3, "disagree": 0}, "mean_difference": 0.009, "mean_absolute_difference_as_percent_of_the_mean_size": 2.6, "mean_absolute_difference_in_changes_between_members_as_percent_of_their_mean_size": 6.0}, "LAK against HSE06": {"on_each_member's_sign": {"agree": 3, "disagree": 0}, "on_each_pair's_order": {"agree": 3, "disagree": 0}, "mean_difference": -0.044, "mean_absolute_difference_as_percent_of_the_mean_size": 12.8, "mean_absolute_difference_in_changes_between_members_as_percent_of_their_mean_size": 12.7}}}, {"quantity": "the electrons' optical mass, in free electron masses", "methods_and_checks": ["Plane-wave PAW calculations in VASP 6.6.1 (our patched build) of ordered supercells with the undoped lattice, on r²SCAN's structures (with rVV10 in a layered host), with no spin–orbit coupling. Our own script unfolds their bands onto the host's. The masses missed our check against measured plasma energies: for 10 pairs of host and dopant, HSE06's median error was 32%, and the meta-GGAs' 19 to 34%. In HSE06, Mo in In₂O₃ got no mass, and counts as a miss. P in Ge was within 1%, Sn in In₂O₃ about 10% too light, C in GaAs 45% too heavy, and Nb in SrTiO₃ 65% too light. Two labs' masses for Al in ZnO themselves differ by a factor of 1.8. Between two shapes of cell, for 120 donors and acceptors in r²SCAN, the dopant's effect on the Fermi level differed by a median of 0.006 eV (2% of its depth), and for one in ten by over 0.04 eV (9%). Its effect on the mass differed by under 4% of the mass for nine in ten."], "members": [{"member": "1.56% of the As sites (3.4×10²⁰ cm⁻³)", "HSE06": 0.36, "r²SCAN": 0.374, "TASK": 0.356, "LAK": 0.402}, {"member": "3.12% of the As sites (6.8×10²⁰ cm⁻³)", "HSE06": 0.388, "r²SCAN": 0.406, "TASK": 0.378, "LAK": 0.43}, {"member": "6.25% of the As sites (1.4×10²¹ cm⁻³)", "HSE06": 0.413, "r²SCAN": 0.436, "TASK": 0.404, "LAK": 0.457}], "agreement": {"margin": 0.03, "all methods": {"on_each_member's_sign": {"agree": 3, "disagree": 0}, "on_each_pair's_order": {"agree": 1, "disagree": 0, "too_close_to_tell": 2}}, "r²SCAN against HSE06": {"on_each_member's_sign": {"agree": 3, "disagree": 0}, "on_each_pair's_order": {"agree": 1, "disagree": 0, "too_close_to_tell": 2}, "mean_difference": 0.0183, "mean_absolute_difference_as_percent_of_the_mean_size": 4.7, "mean_absolute_difference_in_changes_between_members_as_percent_of_their_mean_size": 17.0}, "TASK against HSE06": {"on_each_member's_sign": {"agree": 3, "disagree": 0}, "on_each_pair's_order": {"agree": 1, "disagree": 0, "too_close_to_tell": 2}, "mean_difference": -0.00767, "mean_absolute_difference_as_percent_of_the_mean_size": 2.0, "mean_absolute_difference_in_changes_between_members_as_percent_of_their_mean_size": 11.3}, "LAK against HSE06": {"on_each_member's_sign": {"agree": 3, "disagree": 0}, "on_each_pair's_order": {"agree": 1, "disagree": 0, "too_close_to_tell": 2}, "mean_difference": 0.0427, "mean_absolute_difference_as_percent_of_the_mean_size": 11.0, "mean_absolute_difference_in_changes_between_members_as_percent_of_their_mean_size": 3.8}}}, {"quantity": "the electrons' optical mass over that of the undoped host's rigid bands with as many, less one, in %", "methods_and_checks": ["Plane-wave PAW calculations in VASP 6.6.1 (our patched build) of ordered supercells with the undoped lattice, on r²SCAN's structures (with rVV10 in a layered host), with no spin–orbit coupling. Our own script unfolds their bands onto the host's. Between two shapes of cell, for 120 donors and acceptors in r²SCAN, the dopant's effect on the Fermi level differed by a median of 0.006 eV (2% of its depth), and for one in ten by over 0.04 eV (9%). Its effect on the mass differed by under 4% of the mass for nine in ten."], "members": [{"member": "1.56% of the As sites (3.4×10²⁰ cm⁻³)", "HSE06": -1.0, "r²SCAN": 0.0, "TASK": -1.0, "LAK": 0.0}, {"member": "3.12% of the As sites (6.8×10²⁰ cm⁻³)", "HSE06": -2.0, "r²SCAN": -1.0, "TASK": -2.0, "LAK": 0.0}, {"member": "6.25% of the As sites (1.4×10²¹ cm⁻³)", "HSE06": -3.0, "r²SCAN": -1.0, "TASK": -4.0, "LAK": -1.0}], "agreement": {"margin": 8.0, "all methods": {"on_each_member's_sign": {"agree": 0, "disagree": 0, "too_close_to_tell": 3}, "on_each_pair's_order": {"agree": 0, "disagree": 0, "too_close_to_tell": 3}}, "r²SCAN against HSE06": {"on_each_member's_sign": {"agree": 0, "disagree": 0, "too_close_to_tell": 3}, "on_each_pair's_order": {"agree": 0, "disagree": 0, "too_close_to_tell": 3}, "mean_difference": 1.33, "mean_absolute_difference_as_percent_of_the_mean_size": null, "mean_absolute_difference_in_changes_between_members_as_percent_of_their_mean_size": null}, "TASK against HSE06": {"on_each_member's_sign": {"agree": 0, "disagree": 0, "too_close_to_tell": 3}, "on_each_pair's_order": {"agree": 0, "disagree": 0, "too_close_to_tell": 3}, "mean_difference": -0.333, "mean_absolute_difference_as_percent_of_the_mean_size": null, "mean_absolute_difference_in_changes_between_members_as_percent_of_their_mean_size": null}, "LAK against HSE06": {"on_each_member's_sign": {"agree": 0, "disagree": 0, "too_close_to_tell": 3}, "on_each_pair's_order": {"agree": 0, "disagree": 0, "too_close_to_tell": 3}, "mean_difference": 1.67, "mean_absolute_difference_as_percent_of_the_mean_size": null, "mean_absolute_difference_in_changes_between_members_as_percent_of_their_mean_size": null}}}, {"quantity": "the lattice's mean linear strain over the dopants' density, in Å³", "methods_and_checks": ["r²SCAN in VASP 6.6.1 (our patched build): the stress of an ordered supercell, relaxed at the undoped lattice, over the host's stiffness. Against measured lattices, for 17 dopants in Si, Ge, diamond, GaAs, GaSb and two oxides, the median error in the strain over the dopants' density was 0.25 Å³, or 9%, with every sign right, which passed our check. In those oxides, Nb's in SrTiO₃ was 1% too large, and Sn's in In₂O₃ 37% too small. It has no layered host."], "members": [{"member": "1.56% of the As sites (3.4×10²⁰ cm⁻³)", "r²SCAN": 2.89}, {"member": "3.12% of the As sites (6.8×10²⁰ cm⁻³)", "r²SCAN": 2.95}, {"member": "6.25% of the As sites (1.4×10²¹ cm⁻³)", "r²SCAN": 3.03}]}]}